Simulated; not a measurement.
{"formula": "Cd4Be3Si3O12S", "space_group": "P-43n", "property": "band gap under pressure", "method": {"name": "r²SCAN, from cells of slightly less and more volume with the shape and atoms relaxed, at 0 K", "program": "dft", "known_error": "In our tests of r²SCAN on nine mostly stiff crystals without moments, the gap's dE/d ln V was on average 1.0 eV from the measured one and its dE/dP 7 meV per GPa, though a soft crystal's error per GPa can be many times that."}, "notes": ["The remaining notes are on the crystal's structure and ground state.", "The gap in r²SCAN is typically 20 to 30% too narrow, by our tests."], "values": {"gap_slope_with_pressure_meV_per_GPa": 40.9, "gap_slope_with_log_volume_eV": -5.05, "least_direct_gap_slope_with_log_volume_eV": -5.27, "hydrostatic_bulk_modulus_GPa": 123}, "structure": {"cell": {"a": 8.466}, "sites": [["Cd", "8e", 0.171, 0.171, 0.171], ["Be", "6c", 0.25, 0.5, 0], ["Si", "6d", 0.25, 0, 0.5], ["O", "24i", 0.0713, 0.356, 0.6441], ["S", "2a", 0, 0, 0]], "relaxed_in": "r²SCAN", "starting_structure": "a calculated one from the Materials Project"}, "ground_state": {"method": "r²SCAN", "program": "dft", "energy_above_hull_meV_per_atom": 0, "band_gap_eV": 3.57, "magnetic_order": "none"}, "notes_on_the_results": {"notes": ["With 2% less and more volume (steps of 0.02 in ln V), and the shape and atoms relaxed, the pressure changes by +2.58 and −2.36 GPa, which is a bulk modulus of 123 GPa.", "The r²SCAN gap changes by +101 meV when squeezed and by −101 meV when stretched, so dE/d ln V is −5.05 eV and dE/dP is 40.9 meV per GPa.", "The least direct gap changes by +106 meV when squeezed and by −105 meV when stretched, so its dE/d ln V is −5.27 eV and its dE/dP is 42.7 meV per GPa."]}, "run_times": {"this_property": ["r²SCAN relaxation in a fixed cell, 3 runs (46 atoms, 5×5×5 k-mesh): from 24 s (2 steps) to 51 s (4 steps) on 16 vCPUs (AMD EPYC), summing to 2.0 min.", "r²SCAN single point with band energies, 3 runs (46 atoms, 3×3×3 k-mesh, bands at 7 k-points): 12 to 14 s each on 16 vCPUs (AMD EPYC), summing to 39 s.", "Together these used 42 vCPU-minutes."]}}